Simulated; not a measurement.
{"formula": "Ir2Pd3", "space_group": "R-3m", "property": "electric field gradients and quadrupole couplings", "method": {"name": "r²SCAN", "program": "our DFT code", "known_error": "These runs use's own PAW data, which differ from the ground state's."}, "notes": ["The gradients are for atoms at rest. Vzz is the tensor's principal value of largest size. A coupling is the size of eQVzz/h, for the isotope's tabulated quadrupole moment Q (Stone, IAEA, INDC(NDS)-0833, 2021). A site's number counts its element's sites in the structure's order.", "Spin–orbit coupling is left out, which can move the gradients at and beside Ir. In our tests it moved some heavy elements' by next to nothing, and Bi's in Bi₂Se₃ by over half."], "caution": "Some of these results are doubtful; see the notes after them.", "structure": {"cell": {"a": 2.744, "c": 33.53}, "sites": [["Ir", "6c", 0, 0, 0.1984], ["Pd", "3a", 0, 0, 0], ["Pd", "6c", 0, 0, 0.4014]], "relaxed_in": "r²SCAN", "starting_structure": "a calculated one from the Alexandria database"}, "values": {"sites": {"Ir": {"Vzz_1e21_V_per_m2": 4.84, "asymmetry": 0.0, "Vzz_axis": "along c", "isotope": "191Ir", "quadrupole_coupling_size_MHz": 95.4, "highest_NQR_line_MHz": 47.7}, "Pd1": {"Vzz_1e21_V_per_m2": 0.55, "asymmetry": 0.0, "isotope": "105Pd", "quadrupole_coupling_size_MHz": 8.84, "highest_NQR_line_MHz": 2.65}, "Pd2": {"Vzz_1e21_V_per_m2": 2.57, "asymmetry": 0.0, "isotope": "105Pd", "quadrupole_coupling_size_MHz": 40.9, "highest_NQR_line_MHz": 12.3}}}, "ground_state": {"method": "r²SCAN", "program": "our DFT code", "energy_above_hull_meV_per_atom": 31, "magnetic_order": "none"}, "notes_on_the_results": {"notes": ["By Löwdin's projections in our DFT code, Ir's d orbitals hold 7.83 electrons, and dxy + dx²−y² − (dxz + dyz)/2 − dz² is +0.05, with z along the axis of Vzz. These counts move charge from anions to cations, so they compare only between sites with like neighbours, and to about 0.03 electron. A positive imbalance makes Vzz more positive, but uneven p orbitals, which aren't counted, often outweigh it.", "The gradient at Pd1 and Pd2 is what is left of large parts that cancel. In our repeats of gradients over 0.3 × 10²¹ V/m² that passed our other checks, our DFT code's and VASP's sizes differed by over a quarter at 3 of 36 sites of Pd.", "The gradient at Ir is less sure than the known error says.", "At Pd1 and Pd2, a coarser mesh of k-points may change the gradient by up to a quarter, or by 0.04 × 10²¹ V/m² where it is small."]}, "run_times": {"this_property": ["Our DFT code, r²SCAN single point with electric field gradients (5 atoms, 5,400 k-points): 92 s on 4 vCPUs (Intel Xeon).", "Our DFT code, r²SCAN single point with electric field gradients on a coarser k-mesh as a check (5 atoms, 2,738 k-points): 36 s on 4 vCPUs (Intel Xeon).", "Our DFT code, r²SCAN single point (5 atoms, 1,568 k-points): 17 s on 4 vCPUs (AMD EPYC).", "Together these used 9.7 vCPU-minutes."]}}